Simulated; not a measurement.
{"formula": "W2MoSe6", "space_group": "P-6m2", "property": "effective masses", "method": {"name": "r²SCAN+rVV10 without spin–orbit coupling or phonons, as the bare bands' conductivity masses, averaged over each edge's carriers at 300 K", "program": "The DFT code and BoltzTraP2 26.3.1", "known_error": "In our tests against HSE06 with spin–orbit coupling, r²SCAN's mean masses were 8% off for the electrons of 12 semiconductors and 13% off for the holes of nine, which were mostly too light."}, "notes": ["A carrier's mass is the harmonic mean over directions.", "The distance to the next band is the least at one k-point, among the states within 0.1 eV of the edge.", "Spin–orbit coupling on its heavy atoms can change the masses markedly.", "Coordinates of k are in the reciprocal axes of the conventional cell.", "The remaining notes are on the crystal's structure and ground state.", "The gap in r²SCAN+rVV10 is typically 20 to 30% too narrow, by our tests."], "caution": "Some of these results are doubtful; see the notes after them.", "structure": {"cell": {"a": 3.301, "c": 20.302}, "sites": [["W", "2g", 0, 0, 0.3232], ["Mo", "1c", "1/3", "2/3", 0], ["Se", "2g", 0, 0, 0.0817], ["Se", "2h", "1/3", "2/3", 0.2412], ["Se", "2h", "1/3", "2/3", 0.4052]], "relaxed_in": "r²SCAN+rVV10", "starting_structure": "a calculated one from the Alexandria database"}, "values": {"electron_mass_mₑ": 0.74, "electron_masses_by_direction_mₑ": {"in the ab plane": 0.62, "along c": 1.2}, "electron_density_of_states_mass_mₑ": 2.5, "effective_density_of_conduction_states_at_300_K_per_cm3": 9.8e+19, "conduction_bottom_at": "near k = (0.18, 0.18, 0)", "distance_to_the_next_conduction_band_eV": 0.22, "hole_mass_mₑ": 0.98, "hole_masses_by_direction_mₑ": {"in the ab plane": 0.91, "along c": 1.1}, "hole_density_of_states_mass_mₑ": 0.94, "effective_density_of_valence_states_at_300_K_per_cm3": 2.3e+19, "valence_top_at": "A", "distance_to_the_next_valence_band_eV": 0.03}, "ground_state": {"method": "r²SCAN+rVV10", "program": "dft", "energy_above_hull_meV_per_atom": 11, "magnetic_order": "none"}, "notes_on_the_results": {"notes": ["HSE06 puts the conduction bottom at K, so the electrons' masses may differ from these.", "With spin–orbit coupling the valence top is at H, so the holes' masses may differ from these.", "The remaining notes are on the crystal's structure and ground state.", "The crystal lies 11 meV per atom above another structure of this formula, one from our own calculations in space group Cmcm."]}, "run_times": {"this_property": ["r²SCAN+rVV10 single point with band energies, 2 runs (9 atoms, 98 k-points): 18 s (bands at 40 k-points) and 20 s (bands at 34 k-points) on 4 vCPUs (AMD EPYC).", "r²SCAN+rVV10 single point with band energies, 4 runs (9 atoms, 98 k-points): from 18 s to 29 s (both of those: bands at 320 k-points) on 16 vCPUs (AMD EPYC), summing to 86 s.", "BoltzTraP2, band interpolation and Boltzmann transport (9 atoms, 6 bands, 412 irreducible k-points): 29 s on 4 vCPUs (AMD EPYC).", "Together these used 27 vCPU-minutes."]}}